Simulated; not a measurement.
{"formula": "YSnF7", "space_group": "P2_1/c", "property": "point defect", "of": {"defect": "F vacancy", "site": ["F", "4e", 0.479, 0.2268, 0.3605]}, "method": {"name": "HSE06 supercell at one k-point, with the atoms held where r²SCAN left them after a search in PBEsol, and corrected for its size", "program": "VASP 6.6.1, with our DFT code for the band gap and the permittivities, and pydefect 0.10.1 for the correction", "known_error": "Seven anion vacancies' levels were 0.5 eV from measured ones on average."}, "notes": ["VASP then ran HSE06 on three of the defect's structures and on the perfect cell, with the atoms held. Those are the states that were stable in r²SCAN or might become so, and the hybrid hasn't tested any other charge. The valence-band top is the perfect cell's highest level, moved by r²SCAN's step from its k-point to the true top, and the gap of 7.7 eV is HSE06's by our DFT code. These values leave out spin–orbit coupling, which hardly changes the ground state's gap.", "The remaining notes are on the crystal's structure and ground state.", "The gap of a halide in r²SCAN is typically 25 to 35% too narrow, by our tests."], "caution": "Some of these results are doubtful; see the notes after them.", "structure": {"cell": {"a": 8.868, "b": 5.563, "c": 11.966, "beta": 117.62}, "sites": [["Y", "4e", 0.1866, 0.2416, 0.2654], ["Sn", "4e", 0.2719, 0.7433, 0.0431], ["F", "4e", 0.0226, 0.7415, 0.9462], ["F", "4e", 0.0327, 0.5864, 0.7332], ["F", "4e", 0.2558, 0.5448, 0.1741], ["F", "4e", 0.2723, 0.0252, 0.1426], ["F", "4e", 0.2782, 0.055, 0.4553], ["F", "4e", 0.2908, 0.5492, 0.4171], ["F", "4e", 0.479, 0.2268, 0.3605]], "relaxed_in": "r²SCAN", "starting_structure": "a calculated one from the Materials Project"}, "values": {"host_band_gap_eV": 7.67, "stable_charges": [1, 0, -1], "transition_levels": [{"charges": "+1/0", "above_valence_band_eV": 5.13, "below_conduction_band_eV": 2.54}, {"charges": "0/-1", "above_valence_band_eV": 5.3, "below_conduction_band_eV": 2.37}]}, "ground_state": {"method": "r²SCAN", "program": "our DFT code", "energy_above_hull_meV_per_atom": 0, "magnetic_order": "none"}, "notes_on_the_results": {"notes": ["Charges from +1 to −1 were calculated, in a supercell of 72 atoms whose images lie 10.5 Å apart. There, at one mean-value k-point, away from Γ, VASP relaxed nine defect structures with PBEsol, and then, with r²SCAN, the best at each charge that the defect held. A relaxation stops, often at its first step in the second functional, once it is predicted to gain under 4 meV more in the first or 8 meV in the second, and that gain is counted. One that runs out of steps may have up to 50 meV left. The size correction (after Kumagai and Oba) uses a static permittivity of 5.8 to 6.6 by axis. Of three sites it is on the one that is lowest at a charge of +1, by 0.13 and 0.16 eV in PBEsol. Its other charges were started only there, and on another site its levels may differ. Of the seven sites that F has, only three were calculated.", "As the Fermi level rises through the gap, the defect's charge goes from +1 to 0, then −1. (+1/0) lies 5.13 eV above the valence-band top and 2.54 eV below the conduction-band bottom. (0/−1) lies 5.30 eV above the valence-band top and 2.37 eV below the conduction-band bottom.", "Counting from the valence-band top, the study from r²SCAN's energies, in the same gap, has (+1/0) at 5.07 eV; (0/−1) at 5.28 eV.", "At a charge of +1, its nearest Sn (at first 1.96 Å away) moves about 0.55 Å outwards, and its nearest Y (at first 2.30 Å away) moves about 0.15 Å outwards. At a charge of 0, with one unpaired electron and 58% of the atoms' spin on one Sn, its nearest Sn (at first 1.96 Å away) moves about 0.1 Å inwards, and its nearest Y (at first 2.30 Å away) moves about 0.1 Å outwards. At a charge of −1, its nearest Sn (at first 1.96 Å away) moves about 0.4 Å inwards, and its nearest Y (at first 2.30 Å away) moves about 0.05 Å outwards.", "The charge 0 is stable by only 0.08 eV, which is within this method's error, so it may not be stable at all. HSE06 often makes so wide a gap too narrow, by a few tenths of an eV or, in the widest, by over 2 eV, so levels may lie further from one edge or both than is given, and one just inside the true gap may be missed."]}, "run_times": {"this_property": ["Our DFT code, r²SCAN single point (36 atoms, 24 k-points): 19 s on 4 vCPUs (Intel Xeon).", "Our DFT code, HSE06 single point (36 atoms, 12 k-points): 1.7 min on 16 vCPUs (Intel Xeon).", "Our DFT code, r²SCAN single point with band energies (36 atoms, 48 k-points, bands at 4 k-points): 18 s on 16 vCPUs (Intel Xeon).", "Our DFT code, r²SCAN DFPT Γ-point phonons, permittivity and Born charges with their ground state (36 atoms, 24 k-points, further k-points of its own for the field's response): 2.0 min on 16 vCPUs (AMD EPYC).", "pydefect, finite-size charge corrections, 10 runs: 2 to 3 s each on 4 vCPUs, summing to 25 s.", "Its runs, timed or not, include those on the perfect crystal, and the semilocal search for the defect's structures."]}}